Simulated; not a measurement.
{"formula": "TiGeO4", "space_group": "Cmmm", "property": "point defect", "of": {"defect": "interstitial Ti"}, "method": {"name": "r²SCAN supercell at one k-point, searched from several starting structures in PBEsol, relaxed in VASP, given its energies by single points in our DFT code, corrected for its size, and set against HSE06's band edges", "program": "VASP 6.6.1 for the supercells' structures, with our DFT code for their energies, our DFT code for the band edges and the permittivity, and pydefect 0.10.1 for the correction", "known_error": "This sort of defect wasn't checked systematically, but donors' levels deeper than 0.1 eV were 0.4 eV from measured ones on average, and anion vacancies' 0.6 eV; formation energies were 0.5 eV off for Schottky and Frenkel pairs, nearly all in halides, and a like calculation of neutral oxygen vacancies was 0.8 eV off. All those tests but the oxygen vacancies' had VASP's energies for the supercells, and not our DFT code's. The cells weren't relaxed again in our DFT code, which would usually change the energies only slightly."}, "notes": ["Charges from +4 to +2 were calculated, in a supercell of 78 atoms whose images lie 9.5 Å apart. There, at one mean-value k-point, away from Γ, VASP relaxed 18 defect structures with PBEsol, and then, with r²SCAN, the best at each charge that the defect held. A relaxation stops, often at its first step in the second functional, once it is predicted to gain under 4 meV more in the first or 8 meV in the second, and that gain is counted. One that runs out of steps may have up to 50 meV left. The size correction (after Kumagai and Oba) uses a static permittivity of 23 to 109 by axis.", "The remaining notes are on the crystal's structure and ground state.", "The gap in r²SCAN is typically 20 to 30% too narrow, by our tests."], "caution": "Some of these results are doubtful; see the notes after them.", "values": {"host_band_gap_eV": 2.9, "stable_charges": [4, 3, 2], "further_charges_may_be_stable": true, "transition_levels": [{"charges": "+4/+3", "above_valence_band_eV": 2.58, "below_conduction_band_eV": 0.31, "kind": "electron localised at the defect"}, {"charges": "+3/+2", "above_valence_band_eV": null, "below_conduction_band_eV": null}], "formation_energy_with_fermi_level_at_valence_band_top_eV": {"+4": -7.46, "+3": -4.88, "+2": null}, "formation_energy_with_fermi_level_in_mid_gap_eV": -1.67, "growth_for_these_energies": {"favours_the_defect": "most", "chemical_potentials_from_elements_at_0_K_eV": {"Ti": -4.53}, "in_equilibrium_with": ["the phases into which the crystal would decompose, in its place", "elemental Ge", "solid GeO₂ from the Materials Project", "solid TiO₂ from the Materials Project"]}, "opposite_growth": {"chemical_potentials_from_elements_at_0_K_eV": {"Ti": -7.78}, "in_equilibrium_with": ["the phases into which the crystal would decompose, in its place", "O₂ gas at 1000 K and 1 bar", "solid TiO₂ from the Materials Project"], "adds_to_formation_energy_eV": 3.25}, "unpaired_electrons": {"+4": 0, "+3": 1}}, "structure": {"cell": {"a": 6.384, "b": 6.42, "c": 2.894}, "sites": [["Ti", "2a", 0, 0, 0], ["Ge", "2c", 0.5, 0, 0.5], ["O", "4h", 0.2002, 0, 0.5], ["O", "4i", 0, 0.3098, 0]], "relaxed_in": "r²SCAN", "starting_structure": "a calculated one, made by putting other elements into a structure from the Materials Project or the Crystallography Open Database and relaxing it with the learned potential PET-OMat"}, "ground_state": {"method": "r²SCAN", "program": "our DFT code", "energy_above_hull_meV_per_atom": 15, "magnetic_order": "none"}, "notes_on_the_results": {"notes": ["Aligned by the mean electrostatic potential, HSE06's valence-band top lies 0.77 eV below r²SCAN's, and its conduction-band bottom 0.44 eV above r²SCAN's, whose gap is 1.68 eV with the supercell's settings. Unless it is said below, a deep level stays put while those edges move, so its depth changes by that edge's shift.", "The formation energies and levels are from single points in our DFT code with r²SCAN, at the same k-point, on the structures that VASP relaxed: the perfect cell's and the defect's at charges of +4 and +2, and also as the trapped electron distorts it. The elements' energies are our DFT code's too, as the chemical potentials are. The structures, the spins, the orbitals that decide which states count, the band masses and the relaxation that follows a capture are VASP's. So are r²SCAN's own gap and band edges above.", "At the level (+4/+3) the electron is localised on and around one Ti (one with 6 O neighbours). Its energy is taken from the orbital that it fills, in the distorted cell with that orbital empty, since r²SCAN would spread it out, and moves with the conduction-band bottom from r²SCAN to HSE06. The level (+3/+2) isn't given: a further electron may well be held like the one before it, but this method can't show how deeply. It isn't known whether the defect can turn negative.", "At a charge of +4, it has 6 O at 1.83 to 2.15 Å, and one Ge atom has moved 2.7 Å away from it. At a charge of +3 the defect has the localised electron. 43% of its orbital is on one Ti, with 34% in all on two more Ti nearby. The first Ti's 6 bonds to O, of 1.91 to 2.00 Å, lengthen by between 0.01 and 0.06 Å.", "At a charge of +2 it or the atoms near it can rearrange, but the best such structure that was found misses being stable by 0.69 eV where it comes nearest: it has 4 O at 1.84 to 1.95 Å.", "These energies put the crystal 15 meV per atom above its competing phases of other formulas, which is within the functional's error, so it is taken as level with them, which narrows the chemical potentials' range or fixes them. From its element at 0 K, whatever else that would form, it costs 4.52 eV less.", "At a charge of +3 the defect can capture a hole from the valence-band top, which frees 2.58 eV. Its luminescence isn't settled, since the defect has no clear centre, which the size correction needs for a change of charge with the atoms held, so these numbers are only for information. The atoms then move, and give 0.51 eV to phonons, so the emission peaks at 2.07 eV. Of that relaxation, 0.19 eV is the correction for the cell's size, mostly for the ions' polarisation beyond it. The motion and its forces are only those within the cell. By the forces that set off that motion, the phonons' mean energy is 82 meV, and so the Huang–Rhys factor is 6.2. That makes the band 0.48 eV wide at half its height in the cold, and 0.50 eV at 300 K. The two states' parabolas cross 2.1 eV up, which is the classical barrier to capture without light. Any error in HSE06's gap passes into these energies. Stiff modes rule the phonons' mean energy, so the Huang–Rhys factor is a lower bound. This isn't the light of a transition within Ti's own d or f shells, which wasn't calculated. In our tests in GaN, this method's emission peaks were 0.15 to 0.9 eV too low.", "Where Ti has a partly filled d or f shell, its levels are less sure, since r²SCAN misplaces such a shell. At charges of +4 and +2, six of the structures began with this Ti exchanged with a nearby Ge. Low-lying results were relaxed at neighbouring charges too. At least one of those runs didn't settle, or rearranged the whole cell, and is left out. The promising ones were relaxed with r²SCAN too, and were to count only where they lay over 0.05 eV below the best other structure. In VASP's runs with r²SCAN, those led to a lower structure than the rest of the search did, by 0.33 eV at +4. At +4 this Ti has taken the place of one Ge, and lies 0.26 Å from that site. So the defect is there really Ti on Ge's site, with an interstitial Ge 2.91 Å away. At +4 that Ge has 6 O at 1.79 to 1.95 Å. No barrier between the forms was calculated, so a higher one may persist, with other levels. With a shallow or a trapped carrier, the defect keeps the form that it has at the charge which binds that carrier. The distortions that might trap a carrier at +4 were sought only on the Ti and the atoms nearest it, which needn't include the displaced Ge. Once this Ti has the site of one Ge, and that atom lies about 3.2 Å away or more, the two are taken as separate defects, and aren't counted here. Those may together cost less.", "Where this defect's charge is +4 or +3, an atom has left its site, or a carrier lies some way off, so the defect has no clear centre. The size correction's point charge is then put at whichever of several places, among the defect's parts, makes the correction largest. One point charge describes so extended a defect only roughly, so those energies and their levels are less sure.", "Whether a charge more negative than +2 is stable isn't known, since that turns on an energy that this method can't give.", "These numbers aren't settled, and are only for information. With the Fermi level at the valence-band top, the formation energy came out at −2.03 eV or less at a charge of +2, 0.85 eV or less at +1 and 3.74 eV or less at 0. A bound isn't a run's energy, but that of the next charge with a weakly bound carrier added.", "O₂ is taken as no richer than at 1000 K and 1 bar, and all else is at 0 K. With the Fermi level less than 1.87 eV above the valence-band top its energy is below zero, so it would form until it had pushed the Fermi level back.", "The size correction reaches 1.7 eV, so the energy at a charge of +4 is less sure. Each charge's spin was chosen at a k-point that splits degenerate levels, and in PBEsol unless another came close there, so a higher one may be the true one. Only its likeliest places were calculated, so a lower one may have been missed. Only the nearest neighbours are listed, so longer bonds may be left out. In such a compound of Ti, HSE06's gap may be too wide as well as too narrow, and the levels' depths err with it. The edges' error also passes into the formation energies of charged states, and of those with a shallow or localised carrier."]}, "run_times": {"this_property": ["Our DFT code, r²SCAN single point, 5 runs: from 5 s (6 atoms, 144 k-points) to 69 s (78 atoms, 1 k-point) on 4 vCPUs (Intel Xeon), summing to 2.2 min.", "Our DFT code, HSE06 single point with band energies (6 atoms, 200 k-points, bands at 1 k-point): 20 s on 16 vCPUs (Intel Xeon).", "Our DFT code, r²SCAN single point with band energies, 2 runs (6 atoms, 432 k-points): 5 s (bands at 4 k-points) and 16 s (bands at 23 k-points) on 4 vCPUs.", "Our DFT code, r²SCAN DFPT Γ-point phonons, permittivity and Born charges with their ground state (6 atoms, 252 k-points, further k-points of its own for the field's response): 43 s on 4 vCPUs (Intel Xeon 6975P-C).", "Our DFT code, r²SCAN DFPT Γ-point phonons with their ground state (6 atoms, 1,000 k-points): 91 s on 4 vCPUs (Intel Xeon Platinum 8488C).", "pydefect, finite-size charge corrections, 38 runs: 2 to 7 s each on 4 vCPUs, summing to 2.2 min.", "Its runs, timed or not, include those on the perfect crystal, and any on an element, but not those behind its hull of competing phases."]}}